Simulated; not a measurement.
{"formula": "TlPu3Br8", "space_group": "R-3m", "property": "plasma frequency and Fermi velocity", "method": {"name": "r²SCAN+U (U = 1 eV on Pu)", "program": "The DFT code and BoltzTraP2 26.3.1", "known_error": "In our tests on 28 metals, its plasma frequencies missed the measured ones by 13% in the median and were mostly too high, most of all in the magnets Fe and FeSn, at 1.7 and 2.6 times the measured."}, "notes": ["BoltzTraP2 interpolated the bands from 606 irreducible k-points. The sums over the Fermi surface are at 300 K, without spin–orbit coupling, averaged over magnetic domains. The plasma frequency is Drude's, unscreened. All electrons are taken to have one mean free path λ, which isn't calculated. Correlations that make electrons heavier are left out.", "In reality an actinide's 5f bands are much changed by spin–orbit coupling and by correlation, which are left out, so these figures are only a rough guide wherever those bands reach the Fermi level.", "These figures depend on the U, and this method can leave a real Mott insulator metallic.", "These are the figures of the magnetic order that is given, and can change much with that order.", "The remaining notes are on the crystal's structure and ground state.", "The ground state's moments on plutonium are the spins alone, without the orbital moments that spin–orbit coupling brings. The real moments on plutonium, and their order, may be quite different, and in many such metals they vanish.", "An order of f orbitals can distort a crystal far more here than it really does.", "r²SCAN+U can choose the wrong magnetic order, or give one to a crystal that really has none."], "caution": "Some of these results are doubtful; see the notes after them.", "values": {"plasma_frequency_eV": 0.42, "rms_fermi_velocity_1e5_m_per_s": 0.64, "resistivity_times_mean_free_path_1e-16_ohm_m2": 227, "lowest_plasma_frequency_eV": 0.02, "highest_plasma_frequency_eV": 0.52, "resistivity_times_mean_free_path_along_best_axis_1e-16_ohm_m2": 151, "resistivity_times_mean_free_path_along_worst_axis_1e-16_ohm_m2": null, "spin_polarisation_of_current_percent": 100}, "structure": {"cell": {"a": 8.752, "c": 23.735}, "sites": [["Tl", "3a", 0, 0, 0], ["Pu", "9d", 0.5, 0, 0.5], ["Br", "6c", 0, 0, 0.2367], ["Br", "18h", 0.1598, 0.8402, 0.0974]], "relaxed_in": "r²SCAN+U (U = 1 eV on Pu)", "starting_structure": "a calculated one from the Alexandria database"}, "ground_state": {"method": "r²SCAN+U", "program": "dft", "energy_above_hull_meV_per_atom": 44, "magnetic_order": "ferromagnetic", "kind_of_order_is_decided_in_this_method": false}, "notes_on_the_results": {"notes": ["The plasma frequency is 0.52 eV in the ab plane and 0.02 along c, with a root mean square of 0.42.", "The resistivity times λ is 151 × 10⁻¹⁶ Ω m² in the ab plane and 27000 along c, with a harmonic mean of 227. A product of over 999 isn't given as a value, since it is only rough, and the k-mesh's noise can make it far too low.", "The mean plasma frequency is 0.42 eV for the majority spin and 0.00 eV for the minority spin, which add in squares. In these sums the two spins have 0.73 and 0.00 states per eV and atom. With one relaxation time, the current's spin polarisation is 100%, in favour of the majority spin.", "A plasma frequency under 0.2 eV may be mostly the k-mesh's noise.", "The remaining notes are on the crystal's structure and ground state.", "The magnetic order is undecided, since the lowest states are too close to rank with confidence.", "An order of the f orbitals strains the crystal by up to 1.2% and shifts atoms by up to 0.05 Å, which is averaged out in the structure that is given.", "The ground state's Fermi level lies about 0.3 eV below a gap of about 0.6 eV, with 1 hole between them for every 12 atoms.", "The crystal comes out as a metal with its U, which suits insulators: a U favours moments, and an order of charges or orbitals that would open a gap can be missed."]}, "run_times": {"this_property": ["r²SCAN+U single point with band energies, with its SCF unconverged, 5 runs (12 atoms, 216 k-points, spin-polarised): from 6.6 min (bands at 226 k-points) to 9.2 min (bands at 85 k-points) on 16 vCPUs, summing to 39 min.", "r²SCAN+U single point with band energies, 5 runs (12 atoms, 216 k-points, spin-polarised): from 4.0 min (bands at 85 k-points) to 10 min (bands at 320 k-points) on 16 vCPUs (Intel Xeon), summing to 37 min.", "BoltzTraP2, band interpolation and Boltzmann transport, 3 runs (12 atoms, 3 bands): from 2 s (85 irreducible k-points) to 6 s (606 irreducible k-points) on 4 vCPUs (Intel Xeon), summing to 10 s.", "Together these used 20 vCPU-hours."]}}